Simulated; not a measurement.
{"formula": "HfS", "space_group": "I4_1md", "property": "effective masses", "method": {"name": "r²SCAN without spin–orbit coupling or phonons, as the bare bands' conductivity masses, averaged over each edge's carriers at 300 K", "program": "The DFT code and BoltzTraP2 26.3.1"}, "notes": ["A carrier's mass is the harmonic mean over directions.", "The distance to the next band is the least at one k-point, among the states within 0.1 eV of the edge.", "Coordinates of k are in the reciprocal axes of the conventional cell.", "The remaining notes are on the crystal's structure and ground state.", "With spin–orbit coupling a gap in r²SCAN is usually too narrow, so it needn't be nearer the real one than the gap without."], "caution": "Some of these results are doubtful; see the notes after them.", "values": {"electron_mass_mₑ": 0.34, "electron_masses_by_direction_mₑ": {"in the ab plane": 0.29, "along c": 0.52}, "electron_density_of_states_mass_mₑ": 1.7, "effective_density_of_conduction_states_at_300_K_per_cm3": 5.5e+19, "conduction_bottom_at": "near k = (0.36, 0, 1)", "distance_to_the_next_conduction_band_eV": 0.35, "hole_mass_mₑ": 0.14, "hole_masses_by_direction_mₑ": {"in the ab plane": 0.1, "along c": 0.37}, "hole_density_of_states_mass_mₑ": 0.36, "effective_density_of_valence_states_at_300_K_per_cm3": 5.5e+18, "valence_top_at": "near k = (0.31, 0, 1)", "distance_to_the_next_valence_band_eV": 1.86}, "structure": {"cell": {"a": 3.398, "c": 11.848}, "sites": [["Hf", "4a", 0, 0, 0], ["S", "4a", 0, 0, 0.4166]], "relaxed_in": "r²SCAN", "starting_structure": "a calculated one from the Alexandria database"}, "ground_state": {"method": "r²SCAN", "program": "dft", "energy_above_hull_meV_per_atom": 26, "magnetic_order": "none"}, "notes_on_the_results": {"notes": ["HSE06 puts the conduction bottom near k = (0.24, 0.24, 0), so the electrons' masses may differ from these.", "The remaining notes are on the crystal's structure and ground state.", "The crystal lies 26 meV per atom above another structure of this formula, one from the Materials Project in space group P-6m2.", "In r²SCAN, a gap as narrow as this crystal's is often half the real one, or less."], "on_the_method": {"known_error": "Spin–orbit coupling takes much of this crystal's gap, so these masses can be far off, which our tests don't cover."}}, "run_times": {"this_property": ["r²SCAN single point with band energies, 6 runs (4 atoms, 400 k-points): from 9 s (bands at 87 k-points) to 16 s (bands at 320 k-points) on 4 vCPUs (AMD EPYC), summing to 79 s.", "BoltzTraP2, band interpolation and Boltzmann transport (4 atoms, 3 bands, 781 irreducible k-points): 50 s on 4 vCPUs (Intel Xeon).", "Together these used 8.6 vCPU-minutes."]}}